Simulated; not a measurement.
{"property": "capture of carriers at a defect's level", "host": "rutile TiO₂", "formula": "TiO2", "space_group": "P4_2/mnm", "defect": "Ir on a site of Ti", "symbol": "Ir_Ti", "level": "(+1/0)", "series": ["Capture at the levels of Ir_Ti in rutile TiO₂", "Capture at the (+1/0) level of Ir_Ti in rutile TiO₂, alone and with a neighbouring defect", "Capture at the (+1/0) level of defects on a site of Ti in rutile TiO₂", "Capture at the (+1/0) level of Ir on a cation's site, in several hosts"], "method": "Every value is calculated by DFT, and not measured, in our plane-wave PAW DFT code. Each is under its method's name: the screened hybrid HSE06; DD-r²SCAN, which is r²SCAN with a share of 1/ε∞ = 0.143 of unscreened exact exchange; the middle-range hybrid HISS; or plain r²SCAN, whose gap is too narrow. The cell has 144 sites, on r²SCAN's lattice, with one mean-value k-point and smooth cutoffs centred on 510 eV (HSE06 and HISS) and 570 eV (DD-r²SCAN and r²SCAN). Each charge's start came from a search of many sites, shapes and spins in r²SCAN and HSE06. HSE06 relaxed those starts. To find two states that a downhill path joins, one charge's structure is then given the other charge and relaxed. Each method relaxed both states at those spins, and followed each along the line through the minima, with closed shells kept unpolarised. Lower electronic states were searched for at both minima's structures, and not at the other points. The points take a looser SCF tolerance than the default, which moved a test's energy by under 0.2 meV. Where the carrier leaves its orbital on the defect, the difference of the two curves is extended as a straight line. Levels have Kumagai and Oba's correction (Phys. Rev. B 89, 195205), and count from that method's own band edges. The ions beyond the cell are added, as a second vibration that a point charge displaces, to the relaxation energies, Huang–Rhys factors, light, barriers and cross-sections. Cross-sections follow Alkauskas, Yan and Van de Walle (Phys. Rev. B 90, 075202), on each method's anharmonic curves. All take HSE06's electron–phonon coupling with the bands within 26 meV of the edge, uncorrected for the cell's charge, and a point charge's Sommerfeld factor at HSE06's harmonic mean mass. That analysis is by our own code. There is no spin–orbit coupling, dispersion term, vibrational entropy or narrowing of the gap by vibrations.", "lab_check": {"result": "This kind missed most of the marks that were set before it was compared with measurements. Only its levels passed. The figures are HSE06's, mostly for Si, Ge and GaN, and no gate oxide or silicon nitride was checked.", "levels": "Passed in HSE06 and DD-r²SCAN, and missed in the other two. 55 of 57 were found, and missed by 0.13 eV on average (10% of the gap), and by up to 0.67. DD-r²SCAN's missed by 0.13, HISS's by 0.18 and r²SCAN's by 0.28. Differences within a host missed by 0.14 eV, which is 90% of their mean size, though those over 0.2 eV had the right sign in 93% of pairs. The only three in oxides (Ga₂O₃ and ZnO) were all about 0.4 eV too shallow (34 to 71% of their depth). HSE06's gaps of GaN and AlN are 8% too narrow, and the other hybrids' 5 to 16% too wide. Oxides' gaps may be further off.", "relaxation_energies": "Missed. 20 were too large by 0.17 eV on average (53% of the measured mean), as an offset and not a factor, and the other hybrids' were larger still. In GaN about 0.07 eV of that comes from how the measured ones are defined. Changes within a host were good to 28%, and those over 0.1 eV had the right sign in 96% of pairs. Ten phonon energies were 37% too low, largely as they leave out the ions beyond the cell.", "light": "Missed. All 16 energies were too low, by 0.45 eV on average (17%; DD-r²SCAN's missed by 12% and HISS's by 11%) and by up to 1.3 in ZnO, though changes over 0.2 eV within a host all had the right sign. Ten widths in GaN were within 11% on average, but their order was unreliable.", "cross_sections": "Missed badly. 30 of 44 got a value. The 16 that release under three times their relaxation energy were off by a median factor of 10, and by up to 10⁵. The other 14 were off by a median factor of about 6,000, and by up to 10¹⁰ or more, nearly all too low, as were all 7 at attractive centres.", "barriers": "Missed. The cross-sections' own had a value for only 11, which missed by 0.02 eV on average, or as much as their size. Of the 16 classical barriers on the curves, 8 were under 0.1 eV, and the rest were 0.12 to 2.3 eV. So a high barrier or a small cross-section here doesn't show that the real capture is slow."}, "known_error": "A random sample, of 69 levels of 25 defects, was repeated in HSE06 in a cell about twice as large, at one k-point. In gaps over 2 eV the levels moved by 0.3% of the gap on average, the relaxation energies by 1.5% of their mean and the barriers by 5% of theirs. In narrower gaps those were 1.3%, 7% and 27%, the last mostly in a few cases. Cross-sections typically moved under twofold, but at worst by over 10⁵ (in Ge). By the later, fuller set of those repeats, about one in nine distances between the minima, and one in seven Huang–Rhys factors, moved by 10% or more. Searching 26 crossings in all coordinates changed their barriers by about 20% of their mean, and lowered 5 by over 0.1 eV. In a small cell, VASP's HSE06 repeated 172 sums of the two relaxation energies to 0.3% of their mean in the wider gaps, and to 0.5% in the narrower. In one more it ended in another electronic state, and was 55% higher. A barrier that rests on an extended curve is rough. Searching 47 defects again, with three times the random moves, found a state that was over 0.1 eV lower at 5 of their 154 stable charges (3%), all in oxides.", "definitions": "Q is the mass-weighted distance along the straight line from the higher charge's minimum (x = 0) to the lower's (x = 1). A charge's relaxation energy is its energy at the other's structure above its own minimum. Its phonon energy is from the cell's curvature along Q about that minimum, and its Huang–Rhys factor counts the phonons in its relaxation. A barrier on the curves is the least classical energy at which the two states meet, with the carrier at its band's edge. Tunnelling or a crossing off the line can make a real activation energy far lower, and a repulsive centre's field adds to it. Marcus's is (released − λ)²/4λ, for the mean relaxation energy λ, where the two are within twofold. A capture is inverted if it releases more than the final charge's relaxation energy. Light's energies are vertical ones, between the level and that band's edge. They're given where they lie in the gap and both charges keep the carrier on the defect, and don't show that it glows. A width is at half height, for a Gaussian. It takes one vibration along the line for all those in the cell, and so is narrower than they would give wherever soft and stiff ones both take part. A cross-section is for direct capture by many phonons alone, into one final structure, and is the coefficient over √(3kT/m), with the density-of-states mass. It leaves out capture through excited or hydrogen-like states, other vibrations, Auger capture and light, so a real one can be far larger. The carrier is taken to be in its band, though many oxides trap holes by themselves. A host's atom between the sites, with an empty site beside it, has sometimes just swung aside by about 1 Å, with its bonds whole. A small v is a vacancy.", "notes_with_values_in_HSE06_unless_they_name_another_method": ["This host has a very soft polar vibration, so its values depend more than most on the cell and the lattice.", "In this host HSE06 traps a hole with no defect, about 0.23 eV from its band's edge, and an electron about 0.21 eV from its own. So a defect binds one only by as much as its level is deeper than that."], "band_gap_eV": {"HSE06": 3.42, "DD-r²SCAN": 3.47, "HISS": 4.16, "r²SCAN": 2.22}, "level_above_valence_band_eV": {"HSE06": 1.55, "DD-r²SCAN": 1.61, "HISS": 1.87, "r²SCAN": 1.01}, "distance_between_the_minima_u½Å": {"HSE06": 2.68, "DD-r²SCAN": 2.12, "HISS": 1.14, "r²SCAN": 1.47}, "longest_move_of_an_atom_Å": {"HSE06": 0.09, "DD-r²SCAN": 0.07, "HISS": 0.06, "r²SCAN": 0.07}, "part_of_each_relaxation_energy_from_ions_beyond_the_cell_eV": 0.26, "states": [{"charge": 1, "net_spin_μB": 2, "structure_in_HSE06": "One Ir lies on a 6-fold site of Ti, with 6 O at 1.89 to 1.97 Å.", "relaxation_energy_eV": {"HSE06": 0.72, "DD-r²SCAN": 0.71, "HISS": 0.81, "r²SCAN": 0.6}, "phonon_energy_meV": {"HSE06": 24, "DD-r²SCAN": 29, "HISS": 60, "r²SCAN": 37}, "Huang_Rhys_factor": {"HSE06": 22.0, "DD-r²SCAN": 18.0, "HISS": 12.0, "r²SCAN": 12.0}}, {"charge": 0, "net_spin_μB": 1, "structure_in_HSE06": "One Ir lies on a 6-fold site of Ti, with 6 O at 1.96 to 2.02 Å.", "relaxation_energy_eV": {"HSE06": 0.7, "DD-r²SCAN": 0.68, "HISS": 0.79, "r²SCAN": 0.57}, "phonon_energy_meV": {"HSE06": 23, "DD-r²SCAN": 29, "HISS": 59, "r²SCAN": 36}, "Huang_Rhys_factor": {"HSE06": 22.0, "DD-r²SCAN": 18.0, "HISS": 12.0, "r²SCAN": 12.0}}], "electron_capture": {"reaction": "Ir_Ti(+1) + e⁻ → Ir_Ti(0)", "centre": "attractive", "energy_released_eV": {"HSE06": 1.87, "DD-r²SCAN": 1.87, "HISS": 2.29, "r²SCAN": 1.2}, "Marcus's_barrier_eV": {"HSE06": 0.47, "DD-r²SCAN": 0.5, "HISS": 0.69, "r²SCAN": 0.16}, "emitted_light_eV": {"HSE06": 1.17, "DD-r²SCAN": 1.19, "HISS": 1.5, "r²SCAN": 0.63}, "its_width_at_0_K_eV": {"HSE06": 0.43, "DD-r²SCAN": 0.44, "HISS": 0.55, "r²SCAN": 0.44}, "absorbed_light_that_frees_the_carrier_eV": {"HSE06": 2.6, "DD-r²SCAN": 2.57, "HISS": 3.1, "r²SCAN": 1.81}, "doubts_on_the_cross_section": "The coupling along the line is very weak, as it is where symmetry forbids it, so other vibrations, or a band just past the edge, may carry the capture. With the coupling at Ir_Ti(+1) instead, HSE06 gives 2e-22 cm². An attractive centre often captures much faster through its hydrogen-like states.", "direct_multiphonon_cross_section_at_300_K_cm²": {"HSE06": 2.6e-21, "DD-r²SCAN": 1.5e-21, "HISS": 7.6e-23, "r²SCAN": 6.7e-19}, "its_range_among_the_hybrids_in_decades": 1.5, "in_HSE06": {"coupling_eV_per_u½Å": 0.002, "coupling_taken_at": "Ir_Ti(0)", "Sommerfeld_factor_at_300_K": 1.1, "coefficient_at_300_K_cm³_per_s": 3.3e-14, "cross_section_cm²": {"150 K": 1.1e-21, "450 K": 8.3e-21}, "its_activation_energy_near_300_K_eV": 0.06}}, "hole_capture": {"reaction": "Ir_Ti(0) + h⁺ → Ir_Ti(+1)", "centre": "neutral", "energy_released_eV": {"HSE06": 1.55, "DD-r²SCAN": 1.61, "HISS": 1.87, "r²SCAN": 1.01}, "barrier_on_the_curves_eV": {"r²SCAN": 0.07}, "Marcus's_barrier_eV": {"HSE06": 0.24, "DD-r²SCAN": 0.3, "HISS": 0.36, "r²SCAN": 0.08}, "emitted_light_eV": {"HSE06": 0.82, "DD-r²SCAN": 0.9, "HISS": 1.06, "r²SCAN": 0.41}, "its_width_at_0_K_eV": {"HSE06": 0.44, "DD-r²SCAN": 0.45, "HISS": 0.56}, "absorbed_light_that_frees_the_carrier_eV": {"HSE06": 2.25, "DD-r²SCAN": 2.29, "HISS": 2.66, "r²SCAN": 1.59}, "doubts_on_the_cross_section": "With the coupling at Ir_Ti(0) instead, HSE06 gives 1.2e-19 cm².", "direct_multiphonon_cross_section_at_300_K_cm²": {"HSE06": 5e-17, "DD-r²SCAN": 1.4e-17, "HISS": 3.3e-18, "r²SCAN": 6.7e-16}, "its_range_among_the_hybrids_in_decades": 1.2, "in_HSE06": {"coupling_eV_per_u½Å": 0.018, "coupling_taken_at": "Ir_Ti(+1)", "Sommerfeld_factor_at_300_K": 1.0, "coefficient_at_300_K_cm³_per_s": 3.6e-10, "cross_section_cm²": {"150 K": 2.7e-17, "450 K": 9.8e-17}, "its_activation_energy_near_300_K_eV": 0.04}}, "agreement_between_methods": {"the_level_lies": {"in the gap's lower half": "HSE06, DD-r²SCAN, HISS and r²SCAN"}, "the_lower_barrier_on_the_curves_is": {"the hole's": "HSE06, DD-r²SCAN, HISS and r²SCAN"}, "the_electron's_capture_is": {"inverted": "HSE06, DD-r²SCAN, HISS and r²SCAN"}, "the_hole's_capture_is": {"inverted": "HSE06, DD-r²SCAN, HISS and r²SCAN"}, "range_of_λ_among_the_hybrids_as_percent_of_its_mean": 15}, "atoms_in_HSE06": {"orbital_that_takes_the_carrier": "By Löwdin's projections at x = 0.5 and one k-point, which can make like atoms differ, it has 56% on Ir1 (mostly d), 6% on O5 (mostly p), 6% on O3 (mostly p) and 5% on O1 (mostly p), and 1% on the half of the atoms that is furthest from the defect.", "bonds_and_near_distances_that_change_most_Å_from_+1_to_0": ["Ti1–O1 2.073 → 1.972", "Ti4–O11 1.986 → 2.066", "Ti2–O9 2.036 → 1.955", "O7–Ti2 1.940 → 2.018", "Ti4–O8 1.988 → 1.911", "Ti3–O10 1.986 → 2.058"], "columns": "atom | place at x = 0, in Å from the defect's middle | move to x = 1, in Å | moments at x = 0 and 1, in μB | Bader charges likewise", "nearest_atoms": ["Ir1 | 0.00 0.00 0.00 | -0.01 -0.01 0.00 | 1.16 0.66 | 2.20 1.93", "O1 | 1.33 1.33 0.00 | 0.04 0.04 0.00 | 0.21 0.08 | -1.09 -1.14", "O2 | -1.37 -1.37 0.00 | -0.03 -0.03 0.00 | 0.13 0.07 | -1.14 -1.14", "O3 | -0.91 0.88 1.51 | -0.03 0.03 0.04 | 0.08 0.00 | -1.12 -1.13", "O4 | 0.88 -0.91 1.51 | 0.01 -0.01 0.01 | 0.08 0.05 | -1.12 -1.14", "O5 | 0.88 -0.91 -1.51 | 0.03 -0.03 -0.04 | 0.08 0.00 | -1.12 -1.14", "O6 | -0.91 0.88 -1.51 | -0.02 0.01 -0.01 | 0.08 0.05 | -1.12 -1.14", "O7 | 3.17 -1.42 0.00 | 0.00 -0.01 0.00 | 0.00 0.00 | -1.23 -1.22", "Ti1 | 2.33 2.35 1.51 | 0.00 -0.08 -0.03 | 0.01 0.01 | 2.45 2.46", "Ti2 | 4.54 -0.04 -0.01 | 0.09 0.02 0.00 | 0.00 0.00 | 2.46 2.46", "O8 | 3.18 -1.42 -2.96 | 0.01 -0.01 -0.01 | 0.00 0.00 | -1.23 -1.23", "Ti3 | 0.02 4.55 -2.96 | -0.07 -0.03 0.00 | 0.00 0.00 | 2.46 2.46", "Ti4 | 4.63 -0.06 -2.95 | -0.08 -0.03 -0.01 | 0.00 0.00 | 2.46 2.46", "O9 | 5.99 1.39 0.00 | 0.00 -0.01 0.00 | 0.00 0.00 | -1.23 -1.23", "O10 | 1.39 5.98 -2.95 | 0.00 0.01 0.00 | 0.00 0.00 | -1.23 -1.22", "O11 | 5.99 1.39 -2.95 | 0.00 0.01 0.00 | 0.00 0.00 | -1.23 -1.22", "Ti5 | 6.86 2.28 1.48 | 0.09 0.01 0.00 | 0.00 0.00 | 2.46 2.46"]}, "curves_in_HSE06": {"columns": "x | Q in u½Å | the cell's energy in eV above its own minimum, of Ir_Ti(+1) | of Ir_Ti(0). Brackets mark a point that the curve leaves out, as one charge's electrons are changing their state there or before it, and a dash one that wasn't obtained.", "points": ["-2.03 | -5.43 | 2.633 | (4.396)", "-1.55 | -4.15 | 1.430 | 3.106", "-1.06 | -2.84 | 0.626 | 1.950", "-0.54 | -1.45 | 0.152 | 1.060", "0.00 | 0.00 | 0.000 | 0.445", "0.25 | 0.67 | 0.030 | 0.252", "0.50 | 1.34 | 0.119 | 0.113", "0.75 | 2.01 | 0.264 | 0.029", "1.00 | 2.68 | 0.467 | 0.000", "1.55 | 4.17 | 1.131 | 0.153", "2.08 | 5.58 | 2.074 | 0.627", "2.58 | 6.91 | (2.930) | 1.431", "3.06 | 8.21 | – | 2.633"]}, "host_crystal": {"primitive_cell_Å": ["0.0000 0.0000 2.9532", "4.5962 0.0000 0.0000", "0.0000 4.5962 0.0000"], "supercell_matrix": [[3, 0, 2], [-3, 2, 0], [-3, 0, 2]], "nearest_image_Å": 12.8, "means_over_directions_in_r²SCAN": {"optical_permittivity": 7.0, "static_permittivity": 562.0, "mean_longitudinal_optical_phonon_meV": 95}, "masses_of_one_band_and_valley_in_HSE06": {"electron": {"density_of_states": 0.89, "harmonic_mean": 0.84}, "hole": {"density_of_states": 2.6, "harmonic_mean": 2.6}}}, "run_times": ["HSE06 relaxation and search for lower electronic states in our DFT code, 3 runs (144 atoms): 45 to 64 s each on one H100.", "HSE06 in our DFT code: both charges' relaxations, the points of both curves, and the searches for lower electronic states (144 atoms): 257 s on one H100.", "HSE06 relaxation of the perfect supercell, and band edges in the primitive cell, in our DFT code (144 atoms): 18 s on one H200.", "HSE06 electron–phonon couplings with the band edges in our DFT code (144 atoms): 170 s on one H100.", "DD-r²SCAN in our DFT code: both charges' relaxations, the points of both curves, and the searches for lower electronic states (144 atoms): 316 s on one H100.", "DD-r²SCAN relaxation of the perfect supercell, and band edges in the primitive cell, in our DFT code (144 atoms): 15 s on one H100.", "HISS in our DFT code: both charges' relaxations, the points of both curves, and the searches for lower electronic states (144 atoms): 411 s on one H100.", "HISS relaxation of the perfect supercell, and band edges in the primitive cell, in our DFT code (144 atoms): 29 s on one H100.", "r²SCAN in our DFT code: both charges' relaxations, the points of both curves, and the searches for lower electronic states (144 atoms): 805 s on 32 vCPUs (AMD EPYC).", "r²SCAN relaxation of the perfect supercell, and band edges in the primitive cell, in our DFT code (144 atoms): 21 s on 32 vCPUs (AMD EPYC 9755)."]}